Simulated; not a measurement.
{"formula": "KNbSi2O7", "space_group": "P4bm", "property": "infrared spectrum", "method": {"name": "r²SCAN, from the harmonic vibrations at Γ and the Born charges", "program": "dft", "known_error": "In our tests of r²SCAN on 200 measured infrared and Raman lines of 41 crystals, half of the frequencies were within 1.6% and nine in ten within 7%, soft ones worst, but no intensity was compared with a measurement."}, "notes": ["By symmetry, the optical modes are 10B1 + 16B2, seen in Raman spectra alone; 19A1 + 35E, seen in both Raman and infrared spectra; and 14A2, seen in neither.", "Only a few kinds of bond are examined in naming a mode's motion, so it may also stretch others.", "The lines are at their harmonic, transverse frequencies. Stability away from Γ wasn't calculated. Intensities are areas, averaged over directions and for a mole of the formula as it's written. A relative one has the largest as 100, and is null where symmetry forbids the line. Brackets give the direction of the field that is absorbed. Only the main shares of the kinetic energy are given.", "The remaining notes are on the crystal's structure and ground state.", "In a wide-gap oxide of Ti, V, Nb, Ta, Mo or W, the gap in r²SCAN is typically 0 to 15% below the measured edge of absorption, by our tests."], "values": {"infrared_active_lines": 54, "strongest_line_cm-1": 951, "its_intensity_km_per_mol": 3409, "total_intensity_km_per_mol": 12460, "highest_polar_longitudinal_frequency_cm-1": 1277, "lines": [{"frequency_cm-1": 50, "symmetry": "E (⊥ c)", "relative_intensity": 0, "raman_active": true, "kinetic_energy": "O 83%"}, {"frequency_cm-1": 86, "symmetry": "B1", "relative_intensity": null, "raman_active": true, "kinetic_energy": "K 93%"}, {"frequency_cm-1": 87, "symmetry": "E (⊥ c)", "relative_intensity": 0, "raman_active": true, "kinetic_energy": "O 45%, Nb 33%, Si 18%"}, {"frequency_cm-1": 95, "symmetry": "E (⊥ c)", "relative_intensity": 2, "raman_active": true, "kinetic_energy": "K 76%, O 19%"}, {"frequency_cm-1": 97, "symmetry": "A2", "relative_intensity": null, "raman_active": false, "kinetic_energy": "K 90%"}, {"frequency_cm-1": 104, "symmetry": "E (⊥ c)", "relative_intensity": 0, "raman_active": true, "kinetic_energy": "O 48%, Nb 25%, Si 16%"}, {"frequency_cm-1": 114, "symmetry": "A2", "relative_intensity": null, "raman_active": false, "kinetic_energy": "Nb 52%, O 44%"}, {"frequency_cm-1": 114, "symmetry": "B1", "relative_intensity": null, "raman_active": true, "kinetic_energy": "O 86%"}, {"frequency_cm-1": 115, "symmetry": "E (⊥ c)", "relative_intensity": 0, "raman_active": true, "kinetic_energy": "K 82%"}, {"frequency_cm-1": 120, "symmetry": "B2", "relative_intensity": null, "raman_active": true, "kinetic_energy": "O 43%, K 30%, Si 27%"}, {"frequency_cm-1": 120, "symmetry": "A2", "relative_intensity": null, "raman_active": false, "kinetic_energy": "O 65%, Nb 30%"}, {"frequency_cm-1": 122, "symmetry": "A1 (∥ c)", "relative_intensity": 0, "raman_active": true, "kinetic_energy": "K 91%"}, {"frequency_cm-1": 122, "symmetry": "B2", "relative_intensity": null, "raman_active": true, "kinetic_energy": "K 75%"}, {"frequency_cm-1": 124, "symmetry": "E (⊥ c)", "relative_intensity": 0, "raman_active": true, "kinetic_energy": "K 74%"}, {"frequency_cm-1": 130, "symmetry": "E (⊥ c)", "relative_intensity": 0, "raman_active": true, "kinetic_energy": "O 51%, Nb 28%"}, {"frequency_cm-1": 137, "symmetry": "A1 (∥ c)", "relative_intensity": 1, "raman_active": true, "kinetic_energy": "K 79%"}, {"frequency_cm-1": 141, "symmetry": "B2", "relative_intensity": null, "raman_active": true, "kinetic_energy": "K 91%"}, {"frequency_cm-1": 149, "symmetry": "E (⊥ c)", "relative_intensity": 0, "raman_active": true, "kinetic_energy": "O 82%"}, {"frequency_cm-1": 155, "symmetry": "A2", "relative_intensity": null, "raman_active": false, "kinetic_energy": "O 92%"}, {"frequency_cm-1": 159, "symmetry": "A1 (∥ c)", "relative_intensity": 0, "raman_active": true, "kinetic_energy": "O 78%"}, {"frequency_cm-1": 160, "symmetry": "B2", "relative_intensity": null, "raman_active": true, "kinetic_energy": "O 91%"}, {"frequency_cm-1": 172, "symmetry": "A2", "relative_intensity": null, "raman_active": false, "kinetic_energy": "O 93%"}, {"frequency_cm-1": 179, "symmetry": "E (⊥ c)", "relative_intensity": 0, "raman_active": true, "kinetic_energy": "O 70%, Si 17%"}, {"frequency_cm-1": 187, "symmetry": "E (⊥ c)", "relative_intensity": 0, "raman_active": true, "kinetic_energy": "O 75%"}, {"frequency_cm-1": 199, "symmetry": "A1 (∥ c)", "relative_intensity": 3, "raman_active": true, "kinetic_energy": "Nb 40%, O 33%, Si 23%"}, {"frequency_cm-1": 212, "symmetry": "E (⊥ c)", "relative_intensity": 0, "raman_active": true, "kinetic_energy": "O 52%, Nb 27%, Si 20%"}, {"frequency_cm-1": 237, "symmetry": "E (⊥ c)", "relative_intensity": 1, "raman_active": true, "kinetic_energy": "O 81%"}, {"frequency_cm-1": 252, "symmetry": "A1 (∥ c)", "relative_intensity": 0, "raman_active": true, "kinetic_energy": "O 53%, Nb 41%"}, {"frequency_cm-1": 259, "symmetry": "A1 (∥ c)", "relative_intensity": 0, "raman_active": true, "kinetic_energy": "O 92%"}, {"frequency_cm-1": 261, "symmetry": "A2", "relative_intensity": null, "raman_active": false, "kinetic_energy": "Nb 63%, O 34%"}, {"frequency_cm-1": 261, "symmetry": "B1", "relative_intensity": null, "raman_active": true, "kinetic_energy": "O 97%"}, {"frequency_cm-1": 265, "symmetry": "E (⊥ c)", "relative_intensity": 3, "raman_active": true, "kinetic_energy": "O 82%"}, {"frequency_cm-1": 267, "symmetry": "A1 (∥ c)", "relative_intensity": 0, "raman_active": true, "kinetic_energy": "O 72%, Nb 25%"}, {"frequency_cm-1": 271, "symmetry": "E (⊥ c)", "relative_intensity": 2, "raman_active": true, "kinetic_energy": "O 77%"}, {"frequency_cm-1": 276, "symmetry": "E (⊥ c)", "relative_intensity": 7, "raman_active": true, "kinetic_energy": "O 87%"}, {"frequency_cm-1": 284, "symmetry": "E (⊥ c)", "relative_intensity": 0, "raman_active": true, "kinetic_energy": "O 72%, Nb 23%"}, {"frequency_cm-1": 303, "symmetry": "E (⊥ c)", "relative_intensity": 11, "raman_active": true, "kinetic_energy": "O 77%, Nb 21%"}, {"frequency_cm-1": 311, "symmetry": "E (⊥ c)", "relative_intensity": 0, "raman_active": true, "kinetic_energy": "O 82%"}, {"frequency_cm-1": 315, "symmetry": "B1", "relative_intensity": null, "raman_active": true, "kinetic_energy": "O 93%"}, {"frequency_cm-1": 318, "symmetry": "A2", "relative_intensity": null, "raman_active": false, "kinetic_energy": "O 85%"}, {"frequency_cm-1": 321, "symmetry": "E (⊥ c)", "relative_intensity": 0, "raman_active": true, "kinetic_energy": "O 78%, Nb 17%"}, {"frequency_cm-1": 322, "symmetry": "B1", "relative_intensity": null, "raman_active": true, "kinetic_energy": "O 97%"}, {"frequency_cm-1": 330, "symmetry": "B2", "relative_intensity": null, "raman_active": true, "kinetic_energy": "O 89%"}, {"frequency_cm-1": 344, "symmetry": "E (⊥ c)", "relative_intensity": 41, "raman_active": true, "kinetic_energy": "O 68%, Nb 29%"}, {"frequency_cm-1": 345, "symmetry": "B2", "relative_intensity": null, "raman_active": true, "kinetic_energy": "O 88%"}, {"frequency_cm-1": 351, "symmetry": "B1", "relative_intensity": null, "raman_active": true, "kinetic_energy": "O 99%"}, {"frequency_cm-1": 354, "symmetry": "A1 (∥ c)", "relative_intensity": 3, "raman_active": true, "kinetic_energy": "O 89%"}, {"frequency_cm-1": 382, "symmetry": "B2", "relative_intensity": null, "raman_active": true, "kinetic_energy": "O 93%"}, {"frequency_cm-1": 387, "symmetry": "E (⊥ c)", "relative_intensity": 5, "raman_active": true, "kinetic_energy": "O 96%"}, {"frequency_cm-1": 387, "symmetry": "B2", "relative_intensity": null, "raman_active": true, "kinetic_energy": "O 93%"}, {"frequency_cm-1": 392, "symmetry": "A1 (∥ c)", "relative_intensity": 1, "raman_active": true, "kinetic_energy": "O 76%"}, {"frequency_cm-1": 394, "symmetry": "E (⊥ c)", "relative_intensity": 0, "raman_active": true, "kinetic_energy": "O 91%"}, {"frequency_cm-1": 405, "symmetry": "A2", "relative_intensity": null, "raman_active": false, "kinetic_energy": "O 86%"}, {"frequency_cm-1": 413, "symmetry": "E (⊥ c)", "relative_intensity": 0, "raman_active": true, "kinetic_energy": "O 59%, Si 41%"}, {"frequency_cm-1": 451, "symmetry": "A1 (∥ c)", "relative_intensity": 0, "raman_active": true, "kinetic_energy": "O 94%"}, {"frequency_cm-1": 454, "symmetry": "B2", "relative_intensity": null, "raman_active": true, "kinetic_energy": "O 93%"}, {"frequency_cm-1": 475, "symmetry": "B1", "relative_intensity": null, "raman_active": true, "kinetic_energy": "Si 53%, O 47%"}, {"frequency_cm-1": 482, "symmetry": "E (⊥ c)", "relative_intensity": 5, "raman_active": true, "kinetic_energy": "O 50%, Si 37%"}, {"frequency_cm-1": 494, "symmetry": "B1", "relative_intensity": null, "raman_active": true, "kinetic_energy": "Si 57%, O 43%"}, {"frequency_cm-1": 495, "symmetry": "A2", "relative_intensity": null, "raman_active": false, "kinetic_energy": "Si 55%, O 41%"}, {"frequency_cm-1": 505, "symmetry": "E (⊥ c)", "relative_intensity": 0, "raman_active": true, "kinetic_energy": "O 52%, Si 35%"}, {"frequency_cm-1": 507, "symmetry": "A2", "relative_intensity": null, "raman_active": false, "kinetic_energy": "Si 61%, O 38%"}, {"frequency_cm-1": 525, "symmetry": "B2", "relative_intensity": null, "raman_active": true, "kinetic_energy": "O 62%, Si 38%"}, {"frequency_cm-1": 527, "symmetry": "A1 (∥ c)", "relative_intensity": 15, "raman_active": true, "kinetic_energy": "O 58%, Si 41%"}, {"frequency_cm-1": 542, "symmetry": "E (⊥ c)", "relative_intensity": 0, "raman_active": true, "kinetic_energy": "O 52%, Si 34%"}, {"frequency_cm-1": 571, "symmetry": "E (⊥ c)", "relative_intensity": 2, "raman_active": true, "kinetic_energy": "O 53%, Si 33%"}, {"frequency_cm-1": 647, "symmetry": "A1 (∥ c)", "relative_intensity": 1, "raman_active": true, "kinetic_energy": "Si 66%, O 33%"}, {"frequency_cm-1": 655, "symmetry": "B2", "relative_intensity": null, "raman_active": true, "kinetic_energy": "Si 60%, O 40%"}, {"frequency_cm-1": 681, "symmetry": "A1 (∥ c)", "relative_intensity": 10, "raman_active": true, "kinetic_energy": "Si 66%, O 34%"}, {"frequency_cm-1": 683, "symmetry": "B2", "relative_intensity": null, "raman_active": true, "kinetic_energy": "Si 66%, O 34%"}, {"frequency_cm-1": 706, "symmetry": "E (⊥ c)", "relative_intensity": 2, "raman_active": true, "kinetic_energy": "Si 73%, O 25%"}, {"frequency_cm-1": 711, "symmetry": "A2", "relative_intensity": null, "raman_active": false, "kinetic_energy": "O 90%"}, {"frequency_cm-1": 713, "symmetry": "A1 (∥ c)", "relative_intensity": 41, "raman_active": true, "kinetic_energy": "O 87%"}, {"frequency_cm-1": 795, "symmetry": "B2", "relative_intensity": null, "raman_active": true, "kinetic_energy": "Si 80%, O 20%", "motion": "stretches Si–O"}, {"frequency_cm-1": 806, "symmetry": "A1 (∥ c)", "relative_intensity": 0, "raman_active": true, "kinetic_energy": "Si 77%, O 23%", "motion": "stretches Si–O"}, {"frequency_cm-1": 867, "symmetry": "A2", "relative_intensity": null, "raman_active": false, "kinetic_energy": "O 81%"}, {"frequency_cm-1": 888, "symmetry": "A1 (∥ c)", "relative_intensity": 3, "raman_active": true, "kinetic_energy": "O 83%"}, {"frequency_cm-1": 921, "symmetry": "E (⊥ c)", "relative_intensity": 6, "raman_active": true, "kinetic_energy": "O 77%, Si 22%", "motion": "stretches Si–O"}, {"frequency_cm-1": 933, "symmetry": "B1", "relative_intensity": null, "raman_active": true, "kinetic_energy": "O 64%, Si 36%", "motion": "stretches Si–O"}, {"frequency_cm-1": 939, "symmetry": "E (⊥ c)", "relative_intensity": 40, "raman_active": true, "kinetic_energy": "O 60%, Si 39%", "motion": "stretches Si–O"}, {"frequency_cm-1": 949, "symmetry": "E (⊥ c)", "relative_intensity": 25, "raman_active": true, "kinetic_energy": "O 72%, Si 28%", "motion": "stretches Si–O"}, {"frequency_cm-1": 951, "symmetry": "E (⊥ c)", "relative_intensity": 100, "raman_active": true, "kinetic_energy": "O 64%, Si 36%", "motion": "stretches Si–O"}, {"frequency_cm-1": 952, "symmetry": "B1", "relative_intensity": null, "raman_active": true, "kinetic_energy": "O 68%, Si 32%", "motion": "stretches Si–O"}, {"frequency_cm-1": 975, "symmetry": "B2", "relative_intensity": null, "raman_active": true, "kinetic_energy": "O 77%, Si 23%", "motion": "stretches Si–O"}, {"frequency_cm-1": 1020, "symmetry": "E (⊥ c)", "relative_intensity": 0, "raman_active": true, "kinetic_energy": "O 85%", "motion": "stretches Si–O"}, {"frequency_cm-1": 1059, "symmetry": "B2", "relative_intensity": null, "raman_active": true, "kinetic_energy": "O 74%, Si 26%", "motion": "stretches Si–O"}, {"frequency_cm-1": 1063, "symmetry": "A1 (∥ c)", "relative_intensity": 1, "raman_active": true, "kinetic_energy": "O 84%, Si 16%", "motion": "stretches Si–O"}, {"frequency_cm-1": 1073, "symmetry": "E (⊥ c)", "relative_intensity": 2, "raman_active": true, "kinetic_energy": "O 84%", "motion": "stretches Si–O"}, {"frequency_cm-1": 1097, "symmetry": "A2", "relative_intensity": null, "raman_active": false, "kinetic_energy": "O 74%, Si 25%", "motion": "stretches Si–O"}, {"frequency_cm-1": 1111, "symmetry": "A1 (∥ c)", "relative_intensity": 1, "raman_active": true, "kinetic_energy": "O 79%, Si 21%", "motion": "stretches Si–O"}, {"frequency_cm-1": 1147, "symmetry": "A2", "relative_intensity": null, "raman_active": false, "kinetic_energy": "O 71%, Si 29%", "motion": "stretches Si–O"}, {"frequency_cm-1": 1185, "symmetry": "E (⊥ c)", "relative_intensity": 0, "raman_active": true, "kinetic_energy": "O 84%, Si 15%", "motion": "stretches Si–O"}, {"frequency_cm-1": 1205, "symmetry": "B2", "relative_intensity": null, "raman_active": true, "kinetic_energy": "O 83%, Si 17%", "motion": "stretches Si–O"}, {"frequency_cm-1": 1221, "symmetry": "A1 (∥ c)", "relative_intensity": 28, "raman_active": true, "kinetic_energy": "O 81%, Si 19%", "motion": "stretches Si–O"}]}, "structure": {"cell": {"a": 8.78, "c": 8.119}, "sites": [["K", "4c", 0.1787, 0.6787, 0], ["Nb", "2a", 0, 0, 0.2254], ["Nb", "2a", 0, 0, 0.7291], ["Si", "4c", 0.3765, 0.8765, 0.3087], ["Si", "4c", 0.3763, 0.8763, 0.7025], ["O", "2a", 0, 0, 0.0058], ["O", "2a", 0, 0, 0.5096], ["O", "2b", 0.5, 0, 0.2362], ["O", "2b", 0.5, 0, 0.7749], ["O", "4c", 0.3814, 0.8814, 0.5056], ["O", "8d", 0.0767, 0.212, 0.2392], ["O", "8d", 0.0762, 0.2114, 0.7715]], "relaxed_in": "r²SCAN", "starting_structure": "a measured one from the Crystallography Open Database"}, "ground_state": {"method": "r²SCAN", "program": "dft", "energy_above_hull_meV_per_atom": 0, "magnetic_order": "none"}, "notes_on_the_results": {"notes": ["The Born charges, as means over directions and each element's atoms, are 1.20 for K, 6.20 for Nb, 3.75 for Si and −2.13 for O. A line's dipole needn't follow from the mean Born charges, since their principal values run from 3.07 to 4.41 for Si and from −4.97 to −0.80 for O."]}, "run_times": {"this_property": ["r²SCAN DFPT Γ-point phonons, permittivity and Born charges with their ground state (44 atoms, 3×3×3 k-mesh, further k-points of its own for the field's response): 4.0 min on 16 vCPUs (Intel Xeon)."]}}